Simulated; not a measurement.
{"formula": "NaBS2O8", "space_group": "P2/c", "property": "point defect", "of": {"defect": "interstitial Na"}, "method": {"name": "r²SCAN supercell at one k-point, searched from several starting structures in PBEsol, corrected for its size, and set against HSE06's band edges", "program": "VASP 6.6.1, with our DFT code for the band edges and the permittivity, and pydefect 0.10.1 for the correction"}, "notes": ["Charges from +1 to −1 were calculated, in a supercell of 96 atoms whose images lie 11.0 Å apart. There, at one mean-value k-point, away from Γ, VASP relaxed seven defect structures with PBEsol, and then, with r²SCAN, the best at each charge that the defect held. A relaxation stops, often at its first step in the second functional, once it is predicted to gain under 4 meV more in the first or 8 meV in the second, and that gain is counted. One that runs out of steps may have up to 50 meV left. The size correction (after Kumagai and Oba) uses a static permittivity of 3.4 to 5.9 by axis.", "Only its likeliest places were calculated, so a lower one may have been missed. Only the nearest neighbours are listed, so longer bonds may be left out. HSE06 often makes so wide a gap too narrow, by a few tenths of an eV or, in the widest, by over 2 eV, so levels may lie further from one edge or both than is given, and one just inside the true gap may be missed. The edges' error also passes into the formation energies of charged states, and of those with a shallow or localised carrier.", "The remaining notes are on the crystal's structure and ground state.", "The gap in r²SCAN is typically 20 to 30% too narrow, by our tests."], "caution": "Some of these results are doubtful; see the notes after them.", "values": {"host_band_gap_eV": 8.24, "stable_charges": [1], "further_charges_may_be_stable": true, "transition_levels": [], "formation_energy_with_fermi_level_at_valence_band_top_eV": {"+1": -2.28}, "formation_energy_with_fermi_level_in_mid_gap_eV": 1.84, "growth_for_these_energies": {"favours_the_defect": "most", "chemical_potentials_from_elements_at_0_K_eV": {"Na": -3.55}, "in_equilibrium_with": ["elemental S", "solid Na₂S₂O₇ from the Materials Project", "solid B₂O₃ from the Materials Project"]}, "opposite_growth": {"chemical_potentials_from_elements_at_0_K_eV": {"Na": -4.73}, "in_equilibrium_with": ["O₂ gas at 1000 K and 1 bar", "solid B₂S₂O₉ from the Materials Project", "solid NaBS₄O₁₄ from the Materials Project"], "adds_to_formation_energy_eV": 1.18}}, "structure": {"cell": {"a": 5.513, "b": 7.535, "c": 7.77, "beta": 108.78}, "sites": [["Na", "2e", 0, 0.066, 0.25], ["B", "2f", 0.5, 0.5457, 0.25], ["S", "4g", 0.3685, 0.2746, 0.0051], ["O", "4g", 0.1628, 0.1535, 0.9927], ["O", "4g", 0.3224, 0.4422, 0.1038], ["O", "4g", 0.3257, 0.3406, 0.8111], ["O", "4g", 0.3747, 0.2121, 0.4131]], "relaxed_in": "r²SCAN", "starting_structure": "a calculated one from the Materials Project"}, "ground_state": {"method": "r²SCAN", "program": "our DFT code", "energy_above_hull_meV_per_atom": 0, "magnetic_order": "none"}, "notes_on_the_results": {"notes": ["Aligned by the mean electrostatic potential, HSE06's valence-band top lies 0.87 eV below r²SCAN's, and its conduction-band bottom 0.36 eV above r²SCAN's, whose gap is 7.01 eV with the supercell's settings. Unless it is said below, a deep level stays put while those edges move, so its depth changes by that edge's shift.", "At a charge of +1, it has 7 O at 2.39 to 2.75 Å. At a charge of −1, it has 6 O at 2.19 to 2.47 Å, and 2 O atoms have moved 1.3 Å off their sites.", "From its element at 0 K, whatever else that would form, it costs 3.55 eV less.", "At a charge of −1 the defect has more electrons than its kind usually holds. The extra electrons may be trapped on the host's atoms beside it, and no run shows whether they would be lower if trapped far away.", "A charge more negative than 0 would be unusual for this defect, and isn't counted. Whether a charge more negative than +1 is stable isn't known, since that turns on an energy that this method can't give.", "These numbers aren't settled, and are only for information. With the Fermi level at the valence-band top, the formation energy came out at 3.99 eV at a charge of 0 and 8.37 eV at −1. Counted from the valence-band top, the runs put the level (+1/−1) at 5.32 eV.", "O₂ is taken as no richer than at 1000 K and 1 bar, and all else is at 0 K. With the Fermi level less than 2.28 eV above the valence-band top its energy is below zero, so it would form until it had pushed the Fermi level back."], "on_the_method": {"known_error": "This sort of defect wasn't checked systematically, but donors' levels deeper than 0.1 eV were 0.4 eV from measured ones on average, and anion vacancies' 0.6 eV; formation energies were 0.5 eV off for Schottky and Frenkel pairs, nearly all in halides, and a like calculation of neutral oxygen vacancies was 0.8 eV off."}}, "run_times": {"this_property": ["Our DFT code, r²SCAN single point (24 atoms, 36 k-points): 21 s on 4 vCPUs (Intel Xeon).", "Our DFT code, HSE06 single point (24 atoms, 20 k-points): 26 s on 16 vCPUs (AMD EPYC).", "Our DFT code, r²SCAN single point with band energies (24 atoms, 72 k-points, bands at 4 k-points): 4 s on 16 vCPUs (AMD EPYC).", "Our DFT code, r²SCAN DFPT Γ-point phonons, permittivity and Born charges with their ground state (24 atoms, 36 k-points, further k-points of its own for the field's response): 44 s on 16 vCPUs (AMD EPYC).", "pydefect, finite-size charge corrections, 7 runs: 2 to 4 s each on 4 vCPUs (Intel Xeon), summing to 21 s.", "Its runs, timed or not, include those on the perfect crystal, and any on an element, but not those behind its hull of competing phases."]}}